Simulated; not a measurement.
{"formula": "RaLa2Cr2TiO9", "space_group": "Cmmm", "property": "altermagnetism and spin splitting", "method": {"name": "r²SCAN+U (U = 1 eV on Cr and 1.4 eV on Ti)", "program": "dft", "known_error": "Its classing of a given order agreed with a second analysis for all 137 antiferromagnets in our tests, so it is as sure as the calculated order and structure."}, "notes": ["The values leave out spin–orbit coupling.", "The remaining notes are on the crystal's structure and ground state.", "Nearly all the compounds of Ra from which the hull is built are copies of like elements' compounds, so a missing competing phase is likelier than usual.", "In our tests on oxides, the gap in r²SCAN with a U missed measured ones by 0.5 eV on average, and was about as often too wide as too narrow.", "r²SCAN+U can choose the wrong magnetic order, or give one to a crystal that really has none."], "values": {"is_altermagnet": false, "largest_spin_moment_within_a_sphere_μB": 2.34}, "structure": {"cell": {"a": 5.617, "b": 16.598, "c": 3.929}, "sites": [["Ra", "2a", 0, 0, 0], ["La", "4i", 0, 0.3287, 0], ["Cr", "4j", 0, 0.168, 0.5], ["Ti", "2c", 0.5, 0, 0.5], ["O", "2b", 0.5, 0, 0], ["O", "4f", 0.25, 0.25, 0.5], ["O", "4i", 0, 0.1755, 0], ["O", "8q", 0.2345, 0.4124, 0.5]], "relaxed_in": "r²SCAN+U (U = 1 eV on Cr and 1.4 eV on Ti)", "starting_structure": "a guess, made by putting other elements into another crystal's structure, with its cell estimated from like compounds, by learned potentials and a fit to DFT's volumes"}, "ground_state": {"method": "r²SCAN+U", "program": "dft", "energy_above_hull_meV_per_atom": 26, "magnetic_order": "antiferromagnetic"}, "notes_on_the_results": {"notes": ["In the calculated order, spins are opposed in all of the Cr–Cr pairs at 3.91 Å and in all at 3.93 Å. The real crystal's pattern can be another.", "It isn't an altermagnet, since a translation takes one spin's atoms to the other's, which makes the two spins' bands the same at every k-point. None of the orders that were searched is one."]}}